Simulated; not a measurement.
{"property": "local vibrational modes of a defect", "host": "bulk 2H-WSe₂", "formula": "WSe2", "defect": "Cl on a site of Se paired with a vacancy of W", "symbol": "Cl_Se–v_W", "charge": "0", "space_group_of_the_host": "P6_3/mmc", "series": ["Local modes of Cl on a site of Se paired with another defect, in bulk 2H-WSe₂", "Local modes of Cl_Se–v_W in bulk 2H-WSe₂, by charge", "Local modes of Cl_Se–v_W(0) across hosts"], "method": "Every value is calculated by DFT, and not measured, in the plane-wave PAW program VASP 6.6.1, and is in the meta-GGA r²SCAN unless it's under another method's name. The cell has 72 sites, on the measured lattice (Schutte et al., Journal of Solid State Chemistry, 1987, doi:10.1016/0022-4596(87)90057-0), with one mean-value k-point, a cutoff of 500 eV and the PAW files Cl_GW, Se_GW and W_sv_GW. Each run began with a rough one in PBEsol. The form and spin that it starts from were the lowest at this charge in HSE06, in a search of many sites, shapes and spins in our DFT code, on an earlier build, in which this charge is stable for some Fermi levels. That leaves out states whose carrier spreads into the host's bands. Such a search misses a lower form in about 4% of cases. r²SCAN relaxed that start, and moved the light atom (Cl#1) by ±0.02 Å along three axes. The other force constants began as the perfect supercell's in r²SCAN, with guessed springs for new bonds. Those that a local mode needs were then calculated, by further moves along it, until at least 95% of it lay along calculated moves. That analysis is by our own code. To compare methods, the screened hybrid HSE06 and the GGAs PBEsol and RPBE were each set to relax the defect in that cell, and to move one light atom there along its stiffest axis. All keep that one lattice. Each method's own would change its values. There is no dispersion term, spin–orbit coupling, temperature or zero-point expansion of the lattice.", "lab_check": "For modes of heavier atoms, r²SCAN passed a check against 45 measured lines in semiconductors, with none in an oxide. It found no mode for one. Its harmonic values of the rest were 2.0% off on average and 9% at worst, and its changes between defects in one host were 8% off, with the right sign in 269 of the 270 that were over 3%. HSE06 was about 2% off, and PBEsol and RPBE 3 to 4% too low. Over both H and heavier atoms, 45 isotope shifts were 4.6% off. Most of the measured lines were read in abstracts, reviews and tables, and no mode in a gap of the host's bands was among them.", "known_error": "In 95 defects in oxides, nitrides and other crystals with wide gaps, a cell of about twice this size changed local modes by 0.5% on average and 2.6% at most, but for one that relaxed otherwise. A 2×2×2 k-mesh changed those of about 120 defects by 0.2% on average and 3% at most. Harder PAW files at 950 eV changed 115 defects' modes by 0.5% on average and 7% at most. Moving every atom changed three defects' by at most 0.2%. A mode near a band's edge can count as local in one cell and not in another, and one can be missed if it's weakly localised, above all in a gap, or if it lies mostly on a displaced neighbour. Under 1,000 cm⁻¹ HSE06's values, which come from its forces, are now and then rough. ", "definitions": "A local mode here lies outside the perfect crystal's phonon bands (over 1% above their top, or in a gap and 2.5% clear of them), and has at least 30% of its kinetic energy on the light atoms and their neighbours. The defect's other atoms may have modes of their own, which are given apart, and only where they were calculated and lie over 2% above the bands. The point group is that of the atoms within about 3 Å of the defect, to 0.05 Å. Modes that it makes degenerate are given as one, at their mean, since the cell's shape and its k-points can split them, and can lower the point group too. Wavenumbers are harmonic unless they're called anharmonic, and are for each element's commonest isotope. Whether a mode shows in infrared absorption or Raman scattering isn't calculated. A light atom's force constants and own wavenumbers are with every other atom held, along its three principal axes, and aren't lines of a spectrum. Its quartiles are those of the wavenumbers among which its kinetic energy along that axis is shared once all atoms move. Inside the host's bands these are rough, since they rest mostly on the perfect crystal's force constants, and are no sharp lines. A small v is a vacancy.", "notes": ["In the search another spin lay within about 0.1 eV, so its spin is undecided.", "PBEsol has no values, as by our test it relaxed to another structure, or put the unpaired electrons elsewhere."], "structure_in_r²SCAN": {"shape": "One Cl lies on a 3-fold site of Se, with 2 W at 2.45 Å and 1 Se at 3.14 Å. A 6-fold site of W is empty, 2.68 Å from the Cl.", "point_group": "C1, but within 0.15 Å of Cs", "atoms_Å": {"Cl#1": "0.000 0.000 0.000", "W#2": "0.117 1.808 1.644", "W#3": "-1.535 -0.954 1.659", "W#4": "3.475 1.805 1.696"}, "largest_force_left_eV/Å": 0.009}, "electrons_in_r²SCAN": {"net_spin_μB": 1, "moments_in_the_atoms'_spheres_μB": {"W#2": 0.18, "W#3": 0.1, "W#4": 0.24}, "least_gap_within_one_spin_at_the_k_point_eV": 0.3, "energies_of_other_net_spins_above_it_unrelaxed_eV": {"3 μB": 0.14}}, "top_of_the_host's_phonon_bands_in_r²SCAN": "313 cm⁻¹, from the force constants of a perfect cell of 120 sites. Those lack the long-range field of the longest longitudinal optical waves, which may lie higher, or in a gap. Without that field a gap among the optical bands can also close, and a mode in it then isn't listed.", "local_modes": "In r²SCAN none was found about Cl#1, whose motion is shared among the host's own modes, or only weakly localised.", "light_atoms_in_r²SCAN": [{"atom": "Cl#1", "neighbours_Å": {"W#2": 2.447, "W#3": 2.453}, "angle_between_them_°": 82, "principal_axes": [{"axis": "-0.38 0.37 0.85", "force_constant_eV/Å²": 10.5, "own_wavenumber_cm⁻¹": 285, "quartiles_cm⁻¹": [300, 310, 310]}, {"axis": "0.53 0.84 -0.13", "force_constant_eV/Å²": 9.67, "own_wavenumber_cm⁻¹": 274, "quartiles_cm⁻¹": [290, 290, 290]}, {"axis": "0.76 -0.41 0.51", "force_constant_eV/Å²": 4.73, "own_wavenumber_cm⁻¹": 192, "quartiles_cm⁻¹": [190, 200, 200]}]}], "own_wavenumber_of_Cl#1_along_its_stiffest_axis": {"by_method_cm⁻¹": {"r²SCAN": 285, "HSE06": 293, "RPBE": 278}, "methods'_range_as_%_of_their_mean": 5.5}, "bonds_by_method_Å": {"mean from Cl#1 to W#2 and W#3": {"r²SCAN": 2.45, "HSE06": 2.433, "RPBE": 2.46}}, "host_crystal": {"primitive_cell_Å": ["3.2820 0.0000 0.0000", "-1.6410 2.8423 0.0000", "0.0000 0.0000 12.9600"], "supercell_matrices": {"72 sites": [[-2, 2, 0], [-4, -2, 0], [1, 0, 1]]}}, "run_times": ["r²SCAN relaxation, force constants and local modes, in VASP, in the small cell (71 atoms): 3,447 s on 32 vCPUs (AMD EPYC).", "HSE06 relaxation and displacements, in VASP, in the small cell, begun again by direct minimisation as density mixing had failed (71 atoms): 25,835 s on 32 vCPUs (AMD EPYC).", "PBEsol relaxation and displacements, in VASP, in the small cell (71 atoms): 844 s on 32 vCPUs (Intel Xeon).", "RPBE relaxation and displacements, in VASP, in the small cell (71 atoms): 948 s on 32 vCPUs (AMD EPYC).", "r²SCAN single point at another spin, in VASP, in the small cell (71 atoms): 163 s on 32 vCPUs (AMD EPYC)."]}